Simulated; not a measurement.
{"formula": "Mg2SiO4", "space_group": "Pnma", "property": "the gap in a hybrid that is tuned to an exact condition in this crystal", "method": {"name": "an optimally tuned hybrid, starting from the crystal as relaxed in r²SCAN", "program": "Our DFT code; Quantum ESPRESSO 7.5 and the patched development version 8.0dev_s227 for the tuning; Wannier90 4.0.3", "run_in": "an optimally tuned hybrid", "in_general": "It is a PBE-based variant of Wing et al.'s hybrid (arXiv:2012.03278). Exact exchange has a share 1/ε∞ at long range. At short range it is tuned until removing an electron from a valence Wannier function costs its level's depth. Elements beyond Ni bring spin–orbit coupling. On 16 simple solids' measured cells, ours missed measured gaps by 0.13 eV on average, 0.4 at worst, allowing for omitted zero-point motion. Quantum ESPRESSO gives the energies, Wannier90 the function, pydefect the images' term and our DFT code the bands. Our own scripts find the share and the function's level and spread, and take spin–orbit coupling and off-mesh edges from a simpler hybrid.", "caveats": ["With r²SCAN's permittivity in place of a hybrid's, this version's gaps lay 0.1 eV under the published method's on average in 16 solids, and 0.3 eV under at most."]}, "notes": ["The crystal as relaxed in r²SCAN was calculated, with no atom moved, in a hybrid based on PBE whose share of exact exchange changes smoothly with the distance between electrons, from one value to another, and is half-way at 1.3 Å. That distance, set by a range parameter of 0.2 per bohr, is held fixed. Quantum ESPRESSO and Wannier90 tuned the share, and our DFT code gave the bands.", "The share at short range was tuned on a Wannier function of the topmost isolated valence bands (12 per formula unit), the one whose mean level was highest in a first trial. Its centre is at O, and its spread is 0.84 Å².", "This is the gap of a rigid lattice. Zero-point motion narrows MgO's by 0.5 eV and LiF's by 1.2 (Miglio et al., arXiv:2011.12765; Engel et al., arXiv:2205.04265)."], "structure": {"cell": {"a": 10.183, "b": 5.974, "c": 4.752}, "sites": [["Mg", "4a", 0, 0, 0], ["Mg", "4c", 0.2233, 0.25, 0.4911], ["Si", "4c", 0.4062, 0.25, 0.9259], ["O", "4c", 0.0535, 0.25, 0.722], ["O", "4c", 0.4084, 0.25, 0.266], ["O", "8d", 0.163, 0.5326, 0.2765]], "relaxed_in": "r²SCAN", "starting_structure": "a measured one from the Crystallography Open Database"}, "values": {"band_gap_by_the_optimally_tuned_hybrid_in_eV": 8.65, "excess_of_the_least_direct_gap_over_the_band_gap_by_the_optimally_tuned_hybrid_in_eV": 0, "tuned_share_of_exact_exchange_at_short_range_in_%": 36.8, "spread_of_the_Wannier_function_that_it's_tuned_on_in_Å²": 0.84}, "notes_on_the_results": {"notes": ["At long range the share is 36.7%, the inverse of the electronic permittivity, which by perturbation theory in r²SCAN is 2.72, the mean of the principal values 2.67, 2.72 and 2.78.", "In exact theory, taking an electron out of the highest filled level costs just that level's depth. A solid's bands are too spread out to show whether a hybrid obeys this, so it is asked of the function. In a cell of 112 atoms, with 0.72 eV added for the hole's periodic images, taking the electron out cost 0.08 eV more than the depth at a share of 35%, and 0.10 eV less than the depth at a share of 39%. A straight line through those gives the tuned share, 36.8%. An error of a tenth in the images' term would move that by 1.6 points.", "Band gap in the tuned hybrid, without spin–orbit coupling: 8.65 eV, direct, at Γ."]}, "run_times": {"this_calculation": ["Our DFT code, r²SCAN DFPT permittivity and Born charges with their ground state (28 atoms, 36 k-points): 81 s on 16 vCPUs (AMD EPYC).", "pydefect, image-charge correction: 2 s on 4 vCPUs (AMD EPYC).", "Our DFT code, PBE-based global hybrid single point with band energies (28 atoms, 16 k-points, bands at 4 k-points): 2.9 min on 16 vCPUs (Intel Xeon).", "Our DFT code, range-separated hybrid single point (28 atoms, 16 k-points): 37 s on 16 vCPUs (AMD EPYC)."]}}